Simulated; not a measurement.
{"formula": "Ag4SiO4", "space_group": "P4_2/n", "property": "a calculation that gave no result", "of": {"calculation": "the study of a defect", "settings": {"put": "Yb", "on": "Ag", "light": true}}, "method": {"name": "the study of a defect, for the crystal as relaxed in r²SCAN", "program": "VASP 6.6.1"}, "notes": ["The remaining notes are on the crystal's structure and ground state.", "r²SCAN puts Cu's and Ag's filled d levels too high, so such a compound's gap is typically 0.8 to 1.5 eV too narrow, and can close."], "structure": {"origin_choice": 2, "cell": {"a": 7.415, "c": 4.758}, "sites": [["Ag", "8g", 0.0733, 0.6389, 0.208], ["Si", "2a", 0.25, 0.25, 0.25], ["O", "8g", 0.0794, 0.1871, 0.0549]], "relaxed_in": "r²SCAN", "starting_structure": "a measured one from the Crystallography Open Database"}, "ground_state": {"method": "r²SCAN", "program": "our DFT code", "energy_above_hull_meV_per_atom": 0, "magnetic_order": "none"}, "notes_on_the_results": {"notes": ["Its levels aren't settled, since at a charge of +1 and −1 a run didn't finish or didn't settle."]}, "run_times": {"this_calculation": ["Our DFT code, r²SCAN single point (18 atoms, 45 k-points): 9 s on 4 vCPUs (AMD EPYC).", "Our DFT code, HSE06 single point with band energies (18 atoms, 54 k-points, bands at 2 k-points): 82 s on 16 vCPUs (AMD EPYC).", "Our DFT code, r²SCAN single point with band energies (18 atoms, 64 k-points, bands at 4 k-points): 10 s on 4 vCPUs (AMD EPYC).", "Our DFT code, r²SCAN DFPT Γ-point phonons, permittivity and Born charges with their ground state (18 atoms, 90 k-points, further k-points of its own for the field's response): 4.6 min on 4 vCPUs (Intel Xeon 6975P-C)."]}}